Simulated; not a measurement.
{"property": "adsorption energy", "adsorbate": "BuSH", "adsorbate_name": "butanethiol", "adsorbate_formula": "C4H10S", "surface": "α-cristobalite SiO₂(101) with 4.9 single silanols per nm²", "series": ["Adsorption of H2S and the thiols, RSH, on α-cristobalite SiO₂(101) with 4.9 single silanols per nm², changing the group R", "Adsorption of butyl compounds, BuX, on α-cristobalite SiO₂(101) with 4.9 single silanols per nm², changing the head group X", "Adsorption of BuSH on hydroxylated crystalline oxides, changing the oxide", "Adsorption of BuSH on hydroxylated SiO₂, changing its form and face", "Adsorption of BuSH on the metals, nitrides and oxides that meet in selective deposition, changing the surface"], "definition": "The energy of the slab with one adsorbate, less those of the relaxed clean slab and the free adsorbate, so that a negative one means binding. It has no zero-point, thermal or spin–orbit term.", "method": "Plane-wave PAW DFT, with a dipole correction and Gaussian smearing of 0.01 eV, extrapolated to none. r²SCAN+rVV10 relaxed the slabs at a cutoff of 570 eV with the Γ point. rev-vdW-DF2, RPBE-D3, HSE06-D3 and ωB97M-V are self-consistent single points on those structures, at 510 eV (570 for ωB97M-V). D3 is the dftd3 library's, with zero damping for RPBE and Becke–Johnson damping for HSE06. The free adsorbate is in a box, at Γ, relaxed from a conformer that the learned potential OrbMol chose. The DFT code's cutoffs are the middle of a smooth edge, and its single points have its search for lower electronic states. The slab's runs have no spin, and that with the adsorbate was tested for a magnetic state.", "slab": "The slab was cut from the bulk crystal, with two sheets of tetrahedra. Its lowest layers are held at the bulk's places, and their cut bonds are capped with H. Its top was annealed with the learned potential PET-MAD-S 1.6, and r²SCAN+rVV10 then chose among several forms. Its cell has 64 O, 32 Si and 16 H, and one adsorbate on one side, which is 0.61 per nm².", "search": "The learned potential PET-MAD with D3 and another learned potential proposed poses from 240 starts and 48 further moves. DFT took a few steps in 10 trials, and went on to relax 4. The search was for the whole molecule, and didn't look for its reactions, whose products may lie much lower. Starts were put in contact, so a barrier may lie between the gas and a structure here.", "known_errors": "Against 14 measured energies of small molecules on hydroxylated silica, r²SCAN+rVV10 failed our check. It missed them by 0.51 eV on average (95% of their mean), mostly binding too strongly, and changes between like cases by 0.30 eV (326%). The other methods' errors in the energies were 83% in rev-vdW-DF2, 78% in RPBE-D3, 101% in HSE06-D3 and 93% in ωB97M-V. All but one of those cases set a powder against the best site of a small patch of glass, which has deep hollows and strained Si. They leave out additions across a Si–O bond, by a rule made after the first results. On quartz, the one crystal, r²SCAN+rVV10's error was 5%. In 76 adsorptions of molecules on silicon and, less often, its oxide and nitride, mostly weak ones, the mean differences from our values corrected to CCSD(T) were 8% (0.05 eV) for r²SCAN+rVV10, 10% for rev-vdW-DF2, 12% for ωB97M-V, 15% for RPBE-D3 and 17% for HSE06-D3. In 70 random cases, two searches that were at least as thorough as this one differed by over 0.05 eV in five (by up to 1.2 eV, or about 50%), and in a sixth only one of them found a minimum with the molecule whole. So a lower structure is missed in a few per cent or more. In 25 cases, 1.3 to 2 times the area moved the energy by 0.02 eV on average (1%), and 0.19 at most. In 27 cases on nine crystalline faces, a slab half as thick again moved it by 0.01 eV on average (1%) and 0.08 at most, but on rutile TiO₂(110) the thickness moved it by up to 0.3 eV (12%).", "adsorption_energy_eV": {"r²SCAN+rVV10": -0.72, "rev-vdW-DF2": -0.63, "RPBE-D3": -0.64, "HSE06-D3": -0.78, "ωB97M-V": -0.73}, "agreement": "The 5 functionals agree on the sign. They span 0.15 eV, or 21% of r²SCAN+rVV10's value.", "log10_of_the_desorption_rate_per_s": {"about": "Only an estimate, which takes the binding energy for the barrier. Its prefactor of 1e16 per second is assumed, and could be off by two or three powers of ten. Each 0.1 eV of error in the energy is about another, and r²SCAN+rVV10 mostly binds too strongly, so the true rate is probably higher, and may lie outside the range. A reaction may come first.", "150 °C": {"r²SCAN+rVV10": 7, "range_over_the_functionals": [7, 8]}, "300 °C": {"r²SCAN+rVV10": 10, "range_over_the_functionals": [9, 10]}}, "in_r²SCAN+rVV10": {"geometry": {"about": "A bond here is a distance within 0.4 Å of the sum of two covalent radii, or 0.3 Å with H.", "binding": "No atom of it is within bonding distance of the surface. It accepts 1 hydrogen bond.", "hydrogen_bonds_ang": [{"surface O–H···S": 2.48}], "height_of_its_lowest_S_over_the_outermost_O_ang": 1.12, "its_most_changed_bonds_free_and_adsorbed_ang": {"S–C": [[1.82, 1.83]]}, "largest_move_in_the_slab_but_for_H_ang": {"O": 0.38}, "shortest_distance_to_its_periodic_images_ang": 8.46}, "parts_of_the_energy_eV": {"straining_the_slab": 0.16, "straining_the_adsorbate": 0.05, "joining_the_two_in_those_shapes": -0.93}, "rVV10's_term_within_the_whole_eV": -0.34, "bader_charges_e": {"net_on_the_adsorbate's_atoms": 0.05, "at_its_closest_bonds_before_and_after": {"surface H (which had bonds to 1 O)": [0.62, 0.61], "adsorbate S (which had bonds to 1 C and 1 H)": [0.0, -0.06]}}, "dipole_of_the_free_adsorbate_debye": 1.87, "shift_of_the_vacuum_level_on_adsorption_eV": -0.26, "other_relaxed_structures": [{"binding": "No atom of it is within bonding distance of the surface. It accepts 1 hydrogen bond.", "energy_from_the_same_zero_eV": -0.69}, {"binding": "No atom of it is within bonding distance of the surface. It donates 1 hydrogen bond and accepts 1 hydrogen bond.", "energy_from_the_same_zero_eV": -0.68}], "structure": {"about": "In Å, from the slab's nearest atom, with z along the outward normal.", "cell_ang": [[12.857, 0.0, 0.0], [-2.052, 12.692, 0.0], [0.0, 0.0, 29.0]], "adsorbate": ["C 2.00 -5.01 1.11", "C 2.05 -3.69 1.88", "C 1.11 -2.62 1.33", "C -0.35 -2.96 1.55", "S -1.53 -1.77 0.80", "H 1.02 -5.48 1.15", "H 2.24 -4.85 0.05", "H 2.73 -5.72 1.50", "H 3.07 -3.30 1.84", "H 1.83 -3.87 2.94", "H 1.33 -1.65 1.80", "H 1.31 -2.49 0.26", "H -0.60 -2.95 2.61", "H -0.60 -3.95 1.16", "H -1.40 -2.18 -0.47"], "nearest_atoms_of_the_slab": ["H 0.00 0.00 0.00", "O -1.47 -5.68 -0.38", "O 0.10 -3.94 -1.71", "O 1.24 -1.58 -2.22", "O -1.11 -0.62 -2.58", "O -2.47 -4.06 -2.14", "O 2.61 -3.75 -2.45", "O 4.28 -2.70 -0.68", "H -1.22 -6.61 -0.31", "O -3.58 -0.68 -1.70", "H -4.36 -2.48 0.28", "Si 1.14 -3.13 -2.66", "H 5.16 -2.67 -0.29", "Si -1.17 -4.95 -1.80", "Si 0.40 -0.20 -2.17", "O 0.47 0.49 -0.70", "O 3.84 -7.06 -1.69", "Si 4.15 -3.36 -2.16", "Si -2.57 0.07 -2.71", "O 1.25 -7.21 -2.16", "H 3.78 -0.06 -0.21", "O 2.21 -8.76 -0.35", "O 5.00 -4.73 -2.28", "Si 2.57 -8.06 -1.78", "Si -4.86 -1.68 -1.75", "O -5.12 -2.30 -0.27"]}}, "orbital_levels_from_the_vacuum_eV": {"about": "A thin slab's edges differ from a thick crystal's, and may be those of either face. An empty level within 1.2 eV of the vacuum is left out.", "r²SCAN+rVV10": {"clean_slab_over_the_whole_zone": {"highest_filled": -8.31, "lowest_empty": -1.59}, "free_adsorbate": {"highest_filled": -5.72}, "with_the_adsorbate_on_the_mesh": {"highest_filled": -6.48, "lowest_empty": -1.3, "shares_of_those_on_the_adsorbate": [0.87, 0.09]}}, "HSE06": {"clean_slab_over_the_whole_zone": {"highest_filled": -9.17, "lowest_empty": -1.4}, "free_adsorbate": {"highest_filled": -6.34}, "with_the_adsorbate_on_the_mesh": {"highest_filled": -7.05, "shares_of_those_on_the_adsorbate": [0.88]}}}, "runs_below": "They are those on the slab with its adsorbate, and any that ran out of memory. The references' had like inputs, and are left out with their warnings. The first steps were stopped after six on purpose, which the DFT code can call a failure.", "run_times": ["relaxations with a learned potential, and not DFT (127 atoms): 42 s on one shared H100.", "search for poses with the learned potential PET-MAD-S 1.6.0 and D3 (127 atoms): 1,474 s on 16 vCPUs (AMD EPYC).", "r²SCAN+rVV10 first steps from several poses in the DFT code, 3 runs (127 atoms): 202 to 446 s each on 8 vCPUs (AMD EPYC).", "r²SCAN+rVV10 relaxation, 4 runs (127 atoms): 60 to 171 s each on 8 vCPUs (AMD EPYC).", "r²SCAN+rVV10 single point, 3 runs (127 atoms): 125 to 214 s each on 8 vCPUs (AMD EPYC).", "rev-vdW-DF2 and RPBE single points (127 atoms): 55 s on 8 vCPUs (AMD EPYC).", "HSE06 single point (127 atoms): 13 s on one H200.", "ωB97M-V single point (127 atoms): 23 s on one H200."]}